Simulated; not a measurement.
{"formula": "Hf4GaSnC2", "space_group": "P-6m2", "property": "optical response and colour of a metal", "method": {"name": "r²SCAN", "program": "dft", "known_error": "In our tests on 21 metals, its reflectance near 633 nm missed the measured one by 4 percentage points in the median, but by 19 to 28 in copper, TiN and AuAl₂, and in an earlier test by 38 in VN."}, "notes": ["The spectrum is that of independent particles, without local fields or spin–orbit coupling. The free electrons' damping isn't calculated, but taken as 0.1 eV. The transitions between bands are smeared by 0.1 eV, and their lifetimes, which would smooth peaks and dips, are left out.", "A reflectance is a flat surface's at normal incidence, and the colour is that of its mirror reflection in daylight. They and ε are means over polarisations. The film is free-standing and has that mean ε, and the sunlight is AM1.5G. The sphere is far smaller than the wavelength, and a value for a range is a mean over photon energy.", "The lowest plasmon is taken as the first energy at which ε₁ rises through zero with an ε₂ under 2, or under 5 if that zero is sharp. The strongest peak of energy loss can lie far higher. Over 8 eV ε₁ often grazes zero, so the plasmon can be many eV wide, and another zero could have counted. Its energy hasn't been tested against measurement."], "values": {"unscreened_plasma_energy_of_free_electrons_eV": 4.25, "least_unscreened_plasma_energy_over_polarisations_eV": 3.19, "polarisation_of_plasmon_and_onset": "across c", "lowest_plasmon_eV": 17.95, "interband_onset_eV": null, "reflectance_percent": {"450 nm": 47, "550 nm": 47, "633 nm": 53, "650 nm": 54}, "permittivity_at_633_nm": {"ε1": -0.7, "ε2": 18}, "interband_ε2": {"0.5 eV": 32, "0.75 eV": 27, "1 eV": 27, "1.25 eV": 26, "1.5 eV": 24, "2 eV": 17, "3 eV": 13, "5 eV": 9.3}, "plasmonic_quality_−ε1/ε2_at_633_nm": 0.04, "colour_CIELAB": {"L*": 75, "a*": 4, "b*": 1, "C*": 4}, "sunlight_absorbed_by_an_opaque_piece_percent": 46, "daylight_through_a_10_nm_film_percent": 29, "width_of_hyperbolic_range_eV": 0.0, "absorption_of_a_small_sphere_in_water_um2_per_um3": {"400 to 700 nm": 15, "700 to 1350 nm": 5.3}, "mean_interband_ε2_from_800_to_2500_nm": 27}, "structure": {"cell": {"a": 3.308, "c": 14.142}, "sites": [["Hf", "2g", 0, 0, 0.3309], ["Hf", "2h", "1/3", "2/3", 0.1566], ["Ga", "1a", 0, 0, 0], ["Sn", "1d", "1/3", "2/3", 0.5], ["C", "2i", "2/3", "1/3", 0.244]], "relaxed_in": "r²SCAN", "starting_structure": "a calculated one from the Open Quantum Materials Database"}, "ground_state": {"method": "r²SCAN", "program": "dft", "energy_above_hull_meV_per_atom": 17, "magnetic_order": "none"}, "notes_on_the_results": {"notes": ["The free electrons' plasma energy is 4.25 eV (4.7 across c and 3.2 along c). The plasmon is given for light polarised across c, where the crystal conducts best. That polarisation's ε₁ first rises through zero at 0.99 eV, but with an ε₂ of 31 that is too damped to count as a plasmon. The lowest zero that is sharp, or has little loss, is the plasmon at 17.95 eV.", "For light polarised across c, the ε₂ of the transitions between bands is already over 1 at 0.3 eV, the lowest energy that is looked at, so no onset is given. A clear window, in which it stays under 1 just above the plasmon, is looked for only where the plasmon lies under 5 eV.", "At 633 nm, by axis, ε is −2.9 + 18i across c and 3.7 + 17i along c. Depending on the polarisation, it reflects 55% across c and 48% along c, a contrast of 8 points by the unrounded values.", "The absorption of a small sphere of it in water has no strong, clear peak between 0.5 and 5 eV, but rises to 55 μm² per μm³ by 5 eV. The sphere's plasmon needs ε₁ near −3.5 and a small ε₂.", "From 4.16 eV to 5.73 eV, ε₁ is negative for one polarisation and positive for another, and that is the widest of several such stretches. But to count as hyperbolic it has to be larger in size than ε₂ in both, and no such range is 0.05 eV wide. Within that stretch it comes nearest at 4.73 eV, where ε is −2.3 + 8.7i across c and 3.2 + 12i along c."]}, "run_times": {"this_property": ["r²SCAN single point with independent-particle optics (8 atoms, 507 k-points, 132 bands, k·p interpolation between the k-points): 90 s on 4 vCPUs (AMD EPYC)."]}}